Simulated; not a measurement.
{"formula": "CeRuSn", "space_group": "C2/m", "property": "relaxed structure and formation energy", "method": {"name": "r²SCAN", "program": "dft", "known_error": "On alloys and other crystals with few anions or none in our tests, it missed measured formation enthalpies by 0.05 eV per atom and volumes by 1.5% on average."}, "notes": ["A learned potential took the relaxation's first steps, and DFT finished it. No distortion of lower symmetry was looked for, except any that an order of spins or orbitals brings, so the crystal may be unstable against one.", "The values with spin–orbit coupling rest on a further run, with no atom moved. All the others leave it out.", "The hull is built from a list of measured and predicted phases of these elements, in the same method. Most of those were relaxed by a learned potential and then loosely by DFT, which in a few left the potential's cell as it was.", "In our tests the cohesive energies of 22 transition metals missed by 0.4 eV per atom on average, and a compound carries its elements' errors in proportion.", "The states at the Fermi level are averaged over about 0.1 eV.", "The formation energy is relative to fcc Ce, hcp Ru and grey Sn.", "r²SCAN leaves the 4f electron of trivalent Ce at the Fermi level, which can make an insulator a metal. A partly filled 4f shell has several states in r²SCAN, and a calculation can end in one that is up to 0.1 eV per atom above the lowest. r²SCAN puts grey tin, the reference for Sn, about 0.1 eV per atom too far below white tin, the metal (against the real difference in Mehl et al., arXiv:2010.07168). So a metal's formation energy can be about 0.1 eV too high for each Sn atom, as our fit to measured intermetallics also finds, with a wide scatter. That changes its energy above the hull only where elemental Sn is a competing phase."], "values": {"formation_energy_eV_per_atom": -0.703, "energy_above_hull_meV_per_atom": 0, "cohesive_energy_eV_per_atom": 5.21, "band_gap_eV": 0.0, "states_at_fermi_level_per_eV_per_atom": 0.6, "unenhanced_sommerfeld_coefficient_mJ_per_K2_per_mol_of_atoms": 1.42, "density_g_per_cm3": 8.71, "volume_Å3_per_atom": 22.88, "magnetic_order": "none", "formation_energy_with_spin_orbit_eV_per_atom": -0.703, "band_gap_with_spin_orbit_eV": 0.0, "states_at_fermi_level_with_spin_orbit_per_eV_per_atom": 0.66, "dimensions_of_bonding": 3, "is_polar": false, "nearest_neighbours_Å": {"Ce–Ru": 2.26, "Ru–Sn": 2.71}, "neighbours": {"Ce": "5 Ru (1 at 2.26, 1 at 2.88 and 3 at 3.41 to 3.68 Å, the nearest two 153° apart), 7 Sn at 3.45 to 3.61 Å and 4 Ce (2 at 3.67, 1 at 3.95 and 1 at 3.96 Å)", "Ru": "4 Ce (1 at 2.26, 1 at 2.88 and 2 at 3.41 Å), 3 Sn (2 at 2.71 and 1 at 2.80 Å) and 2 Ru at 3.19 Å", "Sn": "3 Ru (2 at 2.71 and 1 at 2.80 Å), 2 Sn at 3.02 and 3.33 Å and 4 Ce (2 at 3.45 and 2 at 3.48 Å) [3 more Ce at 3.59 to 3.61 Å]"}, "lowest_mixture_of_other_formulas": [{"formula": "Ce2RuSn", "space_group": "Pmmn", "share_of_atoms": 0.533, "formation_energy_eV_per_atom": -0.72, "structure_is_by_analogy": true}, {"formula": "CeRuSn3", "space_group": "Pm-3n", "share_of_atoms": 0.333, "formation_energy_eV_per_atom": -0.526, "structure_is_from": "the Materials Project"}, {"formula": "Ru", "share_of_atoms": 0.133}], "energy_above_that_mixture_meV_per_atom": -143}, "structure": {"cell": {"a": 11.83, "b": 4.826, "c": 5.003, "beta": 106.02}, "sites": [["Ce", "4i", 0.1347, 0, 0.3368], ["Ru", "4i", 0.1872, 0, 0.8074], ["Sn", "4i", 0.4141, 0, 0.1744]], "relaxed_in": "r²SCAN", "before_relaxation": {"source": "a calculated one from the Materials Project", "space_group": "C2/m", "cell": {"a": 11.795, "b": 4.837, "c": 4.994, "beta": 105.33}, "sites": [["Ce", "4i", 0.1347, 0, 0.334], ["Ru", "4i", 0.1873, 0, 0.8132], ["Sn", "4i", 0.4136, 0, 0.1764]]}}, "notes_on_the_results": {"notes": ["Learned potentials relaxed some other structures of this formula and put them higher, and DFT didn't calculate them. The nearest are in space groups P-62m, P4/nmm and Pnma, and are estimated to lie about 85, 115 and 125 meV per atom higher.", "The relaxed crystal is itself among the listed phases, one from the Materials Project, and the Materials Project or the COD lists a sample in its space group.", "No lower state came from starting with parallel or opposed spins."]}, "run_times": {"relaxation_and_ground_state": ["r²SCAN single point, 9 runs (6 atoms): from 27 s (240 k-points, light settings) to 4.3 min (243 k-points, spin-polarised, light settings) on 4 vCPUs (AMD EPYC), summing to 13 min.", "r²SCAN single point, 4 runs (12 atoms, spin-polarised, light settings): from 38 s (120 k-points) to 2.1 min (128 k-points) on 16 vCPUs (AMD EPYC), summing to 4.2 min.", "r²SCAN relaxation (6 atoms, 324 k-points, 10 steps): 67 s on 16 vCPUs (AMD EPYC).", "r²SCAN single point with band energies (6 atoms, 360 k-points, bands at 468 k-points): 23 s on 16 vCPUs (AMD EPYC).", "r²SCAN single point with density of states (6 atoms, 147 k-points, 1,176-point k-mesh for the density of states): 12 s on 16 vCPUs (AMD EPYC).", "r²SCAN+SOC single point with density of states (6 atoms, 147 k-points, 1,176-point k-mesh for the density of states): 1.8 min on 16 vCPUs (AMD EPYC).", "Together these used 2.9 vCPU-hours."]}}